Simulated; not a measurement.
{"formula": "ZnGe2F6", "space_group": "C2/c", "property": "Seebeck coefficient against doping and temperature", "of": {"carriers": "electrons"}, "method": {"name": "Boltzmann equation at a constant relaxation time, on r²SCAN's bands with spin–orbit coupling and without rVV10", "program": "The DFT code and BoltzTraP2 26.3.1", "known_error": "In our only tests with gaps over 1 eV in r²SCAN, on three oxides and TiCoSb, whose gaps reach 2.2 eV, it fell short of all 14 measured coefficients, typically by a third."}, "notes": ["BoltzTraP2 interpolated the bands from 301 k-points that symmetry leaves distinct, and misses further points near the edges by about 1 meV.", "Each mass is that of one parabolic band with as many electrons and the same conductivity or Seebeck coefficient.", "The values without an axis are for grains of all orientations side by side. In so low a symmetry the axes are the conductivity's principal ones, which are found anew at each doping and temperature.", "While one sign of carrier conducts, the coefficient depends on how the relaxation time changes with energy, and not on its length. The second set of values has scattering in proportion to the density of states, which in doped crystals missed measurements by more, nearly always falling short, and sometimes had the wrong sign.", "Doping only moves the Fermi level in the static crystal's bands, which is crude at 10²¹ per cm³. Phonon drag and polarons are left out, and whether the crystal can be so doped or so heated isn't calculated.", "The remaining notes are on the crystal's structure and ground state.", "The gap of a halide in r²SCAN+rVV10 is typically 25 to 35% too narrow, by our tests."], "caution": "Some of these results are doubtful; see the notes after them.", "structure": {"cell": {"a": 10.577, "b": 12.151, "c": 5.927, "beta": 126.97}, "sites": [["Zn", "4e", 0, 0.054, 0.25], ["Ge", "8f", 0.1818, 0.3806, 0.1847], ["F", "8f", 0.1039, 0.0698, 0.6863], ["F", "8f", 0.1856, 0.1489, 0.4117], ["F", "8f", 0.1494, 0.5157, 0.2664]], "relaxed_in": "r²SCAN+rVV10", "starting_structure": "a calculated one from the Alexandria database"}, "values": {"net_doping_per_cm3": [1e+18, 1e+19, 1e+20, 1e+21], "seebeck_coefficient_microvolt_per_K": {"300 K": [-717, -519, -326, -148], "600 K": [-788, -590, -391, -194], "900 K": [-810, -611, -412, -211]}, "seebeck_coefficient_with_scattering_by_density_of_states_microvolt_per_K": {"300 K": [-593, -396, -215, -118], "600 K": [-748, -550, -356, -184], "900 K": [-799, -601, -404, -212]}, "seebeck_coefficient_by_axis_microvolt_per_K": {"best conducting": {"300 K": [-722, -524, -331, -153], "600 K": [-792, -594, -396, -198], "900 K": [-812, -614, -416, -214]}, "second": {"300 K": [-687, -490, -297, -125], "600 K": [-767, -569, -371, -199], "900 K": [-814, -616, -417, -215]}, "third": {"300 K": [-744, -545, -349, -156], "600 K": [-796, -598, -399, -177], "900 K": [-795, -596, -398, -199]}}, "conductivity_over_relaxation_time_1e18_per_ohm_m_s": {"300 K": [0.013, 0.13, 1.3, 11], "600 K": [0.011, 0.11, 1.1, 10], "900 K": [0.0095, 0.095, 0.94, 9.1]}, "conductivity_over_relaxation_time_by_axis_1e18_per_ohm_m_s": {"best conducting": {"300 K": [0.022, 0.22, 2.1, 19], "600 K": [0.019, 0.19, 1.9, 18], "900 K": [0.017, 0.17, 1.7, 16]}, "second": {"300 K": [0.0098, 0.097, 0.93, 7.1], "600 K": [0.0066, 0.066, 0.65, 6.4], "900 K": [0.0059, 0.059, 0.59, 5.8]}, "third": {"300 K": [0.0069, 0.069, 0.69, 6.9], "600 K": [0.0065, 0.065, 0.65, 5.8], "900 K": [0.0054, 0.054, 0.53, 5.0]}}, "fermi_level_above_the_conduction_band_bottom_eV": {"300 K": [-0.14, -0.08, -0.02, 0.06], "600 K": [-0.35, -0.23, -0.11, 0.03], "900 K": [-0.57, -0.39, -0.21, -0.02]}, "conductivity_mass_in_electron_masses": {"300 K": [2.2, 2.2, 2.2, 2.5], "600 K": [2.6, 2.6, 2.7, 2.8], "900 K": [3.0, 3.0, 3.0, 3.1]}, "seebeck_mass_in_electron_masses": {"300 K": [5.7, 5.7, 5.8, 6.0], "600 K": [4.9, 4.9, 4.9, 4.6], "900 K": [3.9, 3.9, 3.8, 3.5]}, "highest_power_factor_over_relaxation_time_1e10_W_per_m_K2_s": {"300 K": 24, "600 K": 38, "900 K": 41}, "doping_at_that_power_factor_per_cm3": {"300 K": 9e+20, "600 K": 1e+21, "900 K": 1e+21}, "seebeck_coefficient_at_that_power_factor_microvolt_per_K": {"300 K": -159, "600 K": -194, "900 K": -211}, "gap_of_these_bands_eV": 4.66}, "ground_state": {"method": "r²SCAN+rVV10", "program": "dft", "energy_above_hull_meV_per_atom": 120, "magnetic_order": "none"}, "notes_on_the_results": {"notes": ["The bands have a gap of 4.66 eV, against a gap of 4.66 eV without spin–orbit coupling.", "Within 0.3 eV of their bottom, the conduction bands have minima at the zone-boundary point k = (0, 1, 0) (one valley), at a point near k = (0.1, 0, 0.44) (one valley, 0.03 eV higher) and at the zone-boundary point k = (0, 0, 0.5) (one valley, 0.05 eV higher). Here k is in the reciprocal axes of the conventional cell. Valleys with a barrier of under 15 meV between them count as one.", "The highest power factor is sought among the dopings of 10¹⁷ to 10²¹ per cm³ that give the coefficient the carriers' own sign, and leave the Fermi level within 0.5 eV of the gap. At 600 and 900 K it is still rising at one of those limits.", "The remaining notes are on the crystal's structure and ground state.", "The crystal's relaxation moved far from the starting structure."]}, "run_times": {"this_property": ["r²SCAN single point (18 atoms, 36 k-points): 10 s on 4 vCPUs (AMD EPYC).", "r²SCAN single point (18 atoms, 135 k-points): 11 s on 16 vCPUs (AMD EPYC).", "r²SCAN single point with band energies, 3 runs (18 atoms, 36 k-points): from 7 s (bands at 36 k-points) to 13 s (bands at 89 k-points) on 16 vCPUs (AMD EPYC), summing to 28 s.", "r²SCAN+SOC single point with band energies, 4 runs (18 atoms, 36 k-points): from 29 s (bands at 43 k-points) to 80 s (bands at 122 k-points) on 16 vCPUs (Intel Xeon), summing to 3.8 min.", "BoltzTraP2, band interpolation and Boltzmann transport (18 atoms, 8 bands, 301 irreducible k-points): 6 s on 4 vCPUs (Intel Xeon).", "BoltzTraP2, band interpolation and search for valleys (18 atoms, 8 bands, 301 irreducible k-points): 3 s on 4 vCPUs (Intel Xeon).", "Together these used 72 vCPU-minutes."]}}